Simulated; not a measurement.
{"formula": "Y3Sc2Al3O12", "space_group": "Ia-3d", "property": "relaxed structure and ground state", "method": {"name": "PBE+D3", "program": "dft", "in_general": "The crystal is relaxed with density functional theory in a plane-wave PAW code, using PBE+D3, with spin. That is PBE, a GGA functional, with the D3(BJ) correction for dispersion forces. DFT starts from a learned potential's guess (PET-MAD or PET-OMat) where that lies near the starting structure, and from the starting structure too where the guess goes far. A few collinear magnetic orders are tried wherever a moment survives, and the relaxation keeps the starting symmetry unless such an order lowers it. All this is at 0 K, for perfectly ordered crystals, without zero-point energy, spin–orbit coupling or a Hubbard U."}, "values": {"volume_Å3_per_atom": 11.74, "density_g_per_cm3": 4.45, "formation_energy_eV_per_atom": -3.469, "band_gap_eV": 4.44, "least_direct_gap_eV": 4.44, "magnetic_order": "none"}, "structure": {"cell": {"a": 12.339}, "sites": [["Y", "24c", 0.125, 0, 0.25], ["Sc", "16a", 0, 0, 0], ["Al", "24d", 0.375, 0, 0.25], ["O", "96h", 0.0312, 0.0573, 0.6566]], "relaxed_in": "PBE+D3", "starting_structure": "a calculated one from the Materials Project", "before_relaxation": {"space_group": "Ia-3d", "cell": {"a": 12.447}, "sites": [["Y", "24c", 0.125, 0, 0.25], ["Sc", "16a", 0, 0, 0], ["Al", "24d", 0.375, 0, 0.25], ["O", "96h", 0.0313, 0.0565, 0.6568]]}}, "notes_on_the_results": {"notes": ["Relaxed Y₃Sc₂Al₃O₁₂: space group Ia-3d, 80 atoms in the primitive cell, 11.74 Å³ per atom, 4.45 g/cm³", "Neighbours: Y has 8 O (4 at 2.35 and 4 at 2.44 Å). Sc has 6 O at 2.09 Å [ScO₆ octahedron, angles 85 to 95°]. Al has 4 O at 1.78 Å [AlO₄ tetrahedron, angles 99 to 115°]. O has 1 Al at 1.78 Å, 1 Sc at 2.09 Å (Al–O–Sc 126°) and 2 Y at 2.35 and 2.44 Å. The shortest Y–Al distance is 3.08 Å, Y–Sc 3.45 Å, Sc–Al 3.45 Å, Y–Y 3.78 Å and Al–Al 3.78 Å.", "Formation energy: −3.469 eV per atom, from hcp Y (space group P6_3/mmc), hcp Sc (space group P6_3/mmc), fcc Al (space group Fm-3m) and O₂ molecules.", "Magnetism: no moments survive from a start with parallel spins.", "Band gap (PBE+D3): 4.44 eV, direct, at Γ."]}, "run_times": {"this_calculation": ["The learned potential PET-MAD, first guess at the structure, which DFT may not use (80 atoms): 20 s on 4 vCPUs (AMD EPYC).", "PBE+D3 single point, 2 runs (80 atoms): 17 s (3×3×3 k-mesh, spin-polarised) and 17 s (4×4×4 k-mesh) on 16 vCPUs (AMD EPYC).", "PBE+D3 relaxation (80 atoms, 3×3×3 k-mesh, 5 steps): 18 s on 16 vCPUs (AMD EPYC).", "PBE+D3 single point with band energies, 3 runs (80 atoms, 3×3×3 k-mesh): from 12 s (bands at 2 k-points) to 16 s (bands at 8 k-points) on 16 vCPUs (AMD EPYC), summing to 42 s.", "s-dftd3, D3 dispersion energies at several volumes (80 atoms): 2 s on 4 vCPUs (AMD EPYC).", "Together these used 27 vCPU-minutes."]}}